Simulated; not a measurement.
{"formula": "MnC4N6", "space_group": "P4_2/mnm", "property": "refractive index and optical absorption", "method": {"name": "r²SCAN by independent particles, moved to HSE06's gap, without excitons, local fields, phonons or spin–orbit coupling", "program": "dft", "known_error": "We have no test on magnets, and in our tests on 54 other crystals with direct gaps over 1.2 eV, it missed the refractive index measured below the gap by 3% on average."}, "notes": ["In a magnet one shift for all transitions is crude, and those within an ion's own shell, which colour many such crystals, are missing.", "The onsets share the error of HSE06's gap. We have no test on such salts of divalent manganese, and in our tests on ten ionic halides without moments, to which it gave 4 to 6 eV, HSE06 was 1.1 to 2.6 eV narrower than the measured band gap.", "The remaining notes are on the crystal's structure and ground state.", "r²SCAN can choose the wrong magnetic order, or give one to a crystal that really has none."], "caution": "Some of these results are doubtful; see the notes after them.", "values": {"refractive_index_at_long_wavelengths": 1.64, "electronic_permittivity": 2.7, "refractive_index_at_589_nm": 1.67, "refractive_index_at_589_nm_by_polarisation": {"across c": 1.49, "along c": 1.98}, "birefringence_at_long_wavelengths": 0.461, "birefringence_at_589_nm": 0.488, "abbe_number": 37, "onset_of_direct_absorption_at_1_per_μm_eV": 5.14, "onset_above_band_gap_eV": 0.19, "onset_of_direct_absorption_at_10_per_μm_eV": 5.55, "direct_absorption_at_589_nm_per_μm": 0, "efficiency_of_an_ideal_solar_cell_0.5_μm_thick_by_direct_absorption_percent": 0.0}, "structure": {"cell": {"a": 6.953, "c": 7.541}, "sites": [["Mn", "2a", 0, 0, 0], ["C", "8j", 0.302, 0.302, 0.1504], ["N", "4f", 0.2372, 0.2372, 0], ["N", "8j", 0.3494, 0.3494, 0.2918]], "relaxed_in": "r²SCAN", "starting_structure": "a calculated one from the Materials Cloud three-dimensional crystals database, as copied in the data set Massive Atomic Diversity"}, "ground_state": {"method": "r²SCAN", "program": "dft", "energy_above_hull_meV_per_atom": 301, "magnetic_order": "antiferromagnetic"}, "notes_on_the_results": {"notes": ["Every transition is moved up by 2.10 eV, which makes the least direct gap 5.06 eV, as in HSE06. The band gap in HSE06 is 4.96 eV, and without phonons nothing is absorbed between the two.", "The transition across r²SCAN's least direct gap, at X, is weak: its Kane energy 2|p|²/m is 0.03 eV, as a mean over polarisations (0.04 across c and 0.00 along c). The first transition at that point whose mean Kane energy is 1 eV or more lies 3.03 eV higher.", "Some polarisation reaches 1 per μm at 5.07 eV, but from 5.24 to 5.49 eV none does, and only at 5.51 eV do they all. By axis, it is first reached at 5.07 eV across c and 5.50 eV along c. In between, the strongest absorption falls back to 0.19 per μm, at 5.47 eV.", "Up to 12 eV, the mean ε₂, smoothed, has 5 peaks, of which the lowest in energy and the most prominent are 1.2 at 5.7 eV, 2.9 at 6.9 eV, 4.6 at 8.5 eV and 3.2 at 10.5 eV.", "A weaker band lies below the main absorption, and the onset at 1 per μm may be either's.", "The remaining notes are on the crystal's structure and ground state.", "Without a U, the gap in r²SCAN of a compound with moments on an open d shell can be several times too narrow."]}, "run_times": {"this_property": ["HSE06 single point with band energies (22 atoms, 3×3×3 k-mesh, bands at 6 k-points, spin-polarised): 41 s on 16 vCPUs (AMD EPYC).", "r²SCAN single point with independent-particle optics, 2 runs (22 atoms, 108 k-points, spin-polarised): 26 s (1 k-point for the optics, 47 empty bands) and 4.0 min (84 empty bands) on 16 vCPUs (AMD EPYC).", "Together these used 82 vCPU-minutes."]}}